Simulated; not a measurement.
{"formula": "KNa2CuBr4", "space_group": "Cmcm", "property": "electric field gradients and quadrupole couplings", "method": {"name": "r²SCAN+rVV10", "program": "dft", "known_error": "In our tests on 74 crystals, 83 quadrupole couplings of various elements lay typically 10% from the measured ones, and within 25% four times in five, though small ones can be far off."}, "notes": ["The gradients are for atoms at rest. Vzz is the tensor's principal value of largest size. A coupling is the size of eQVzz/h, for the isotope's tabulated quadrupole moment Q (Stone, IAEA, INDC(NDS)-0833, 2021). A site's number counts its element's sites in the structure's order.", "The remaining notes are on the crystal's structure and ground state.", "r²SCAN binds monovalent Cu in halides too weakly against divalent Cu and the metal, by 0.3 to 0.5 eV for each Cu atom in our tests against measurement. So it makes the real CuCl, CuBr and CuI unstable, and halides with less Cu too stable.", "r²SCAN+rVV10 puts Cu's and Ag's filled d levels too high, so such a compound's gap is typically 1 to 2 eV too narrow, and can close."], "structure": {"cell": {"a": 4.161, "b": 14.099, "c": 14.589}, "sites": [["K", "4c", 0, 0.1146, 0.25], ["Na", "8f", 0, 0.3707, 0.0542], ["Cu", "4c", 0, 0.8405, 0.25], ["Br", "4a", 0, 0, 0], ["Br", "4c", 0, 0.4352, 0.25], ["Br", "8f", 0, 0.2656, 0.6178]], "relaxed_in": "r²SCAN+rVV10", "starting_structure": "a calculated one from the Alexandria database"}, "values": {"sites": {"K": {"Vzz_1e21_V_per_m2": 0.141, "asymmetry": 0.27, "isotope": "39K", "quadrupole_coupling_size_MHz": 0.206, "highest_NQR_line_MHz": 0.104}, "Na": {"Vzz_1e21_V_per_m2": 0.36, "asymmetry": 0.14, "isotope": "23Na", "quadrupole_coupling_size_MHz": 0.916, "highest_NQR_line_MHz": 0.46}, "Cu": {"Vzz_1e21_V_per_m2": -0.99, "asymmetry": 0.31, "Vzz_axis": "along c", "isotope": "63Cu", "quadrupole_coupling_size_MHz": 5.26, "highest_NQR_line_MHz": 2.67}, "Br1": {"Vzz_1e21_V_per_m2": -2.84, "asymmetry": 0.17, "isotope": "79Br", "quadrupole_coupling_size_MHz": 21.2, "highest_NQR_line_MHz": 10.6}, "Br2": {"Vzz_1e21_V_per_m2": 14.9, "asymmetry": 0.69, "isotope": "79Br", "quadrupole_coupling_size_MHz": 111, "highest_NQR_line_MHz": 59.8}, "Br3": {"Vzz_1e21_V_per_m2": 13.2, "asymmetry": 0.12, "isotope": "79Br", "quadrupole_coupling_size_MHz": 98.2, "highest_NQR_line_MHz": 49.2}}}, "ground_state": {"method": "r²SCAN+rVV10", "program": "dft", "energy_above_hull_meV_per_atom": 22, "magnetic_order": "none"}, "notes_on_the_results": {"notes": ["By Löwdin's projections, Cu's d orbitals hold 9.92 electrons, and dxy + dx²−y² − (dxz + dyz)/2 − dz² is −0.01, with z along the axis of Vzz. These counts move charge from anions to cations, so they compare only between sites with like neighbours, and to about 0.03 electron. A positive imbalance makes Vzz more positive, but uneven p orbitals, which aren't counted, often outweigh it."]}, "run_times": {"this_property": ["r²SCAN+rVV10 single point with electric field gradients (16 atoms, 96 k-points): 11 s on 16 vCPUs (Intel Xeon).", "r²SCAN+rVV10 single point (16 atoms, 96 k-points): 14 s on 16 vCPUs (Intel Xeon).", "Together these used 6.7 vCPU-minutes."]}}